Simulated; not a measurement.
{"formula": "Zr6MoTe2", "space_group": "P-62m", "property": "optical response and colour of a metal", "method": {"name": "r²SCAN", "program": "dft", "known_error": "In our tests on 21 metals, its reflectance near 633 nm missed the measured one by 4 percentage points in the median, but by 19 to 28 in copper, TiN and AuAl₂, and in an earlier test by 38 in VN."}, "notes": ["The spectrum is that of independent particles, without local fields or spin–orbit coupling. The free electrons' damping isn't calculated, but taken as 0.1 eV. The transitions between bands are smeared by 0.1 eV, and their lifetimes, which would smooth peaks and dips, are left out.", "A reflectance is a flat surface's at normal incidence, and the colour is that of its mirror reflection in daylight. They and ε are means over polarisations. The film is free-standing and has that mean ε, and the sunlight is AM1.5G. The sphere is far smaller than the wavelength, and a value for a range is a mean over photon energy.", "These are the figures of the magnetic order that is given, and can change much with that order. The plasma energy and colour can be far off if the moments are false.", "The lowest plasmon is taken as the first energy at which ε₁ rises through zero with an ε₂ under 2, or under 5 if that zero is sharp. The strongest peak of energy loss can lie far higher. Over 8 eV ε₁ often grazes zero, so the plasmon can be many eV wide, and another zero could have counted. Its energy hasn't been tested against measurement."], "caution": "The crystal's structure or ground state is in some doubt; see the notes after the results.", "values": {"unscreened_plasma_energy_of_free_electrons_eV": 2.78, "least_unscreened_plasma_energy_over_polarisations_eV": 1.94, "polarisation_of_plasmon_and_onset": "along c", "lowest_plasmon_eV": 17.91, "interband_onset_eV": null, "reflectance_percent": {"450 nm": 51, "550 nm": 52, "633 nm": 57, "650 nm": 57}, "permittivity_at_633_nm": {"ε1": -0.13, "ε2": 24}, "interband_ε2": {"0.5 eV": 63, "0.75 eV": 52, "1 eV": 49, "1.25 eV": 35, "1.5 eV": 28, "2 eV": 23, "3 eV": 17, "5 eV": 8.2}, "plasmonic_quality_−ε1/ε2_at_633_nm": 0.01, "colour_CIELAB": {"L*": 78, "a*": 2, "b*": 2, "C*": 3}, "sunlight_absorbed_by_an_opaque_piece_percent": 41, "daylight_through_a_10_nm_film_percent": 22, "width_of_hyperbolic_range_eV": 0.0, "absorption_of_a_small_sphere_in_water_um2_per_um3": {"400 to 700 nm": 13, "700 to 1350 nm": 4.5}, "mean_interband_ε2_from_800_to_2500_nm": 44}, "structure": {"cell": {"a": 7.899, "c": 3.664}, "sites": [["Zr", "3f", 0.4052, 0, 0], ["Zr", "3g", 0.7496, 0, 0.5], ["Mo", "1a", 0, 0, 0], ["Te", "2d", "1/3", "2/3", 0.5]], "relaxed_in": "r²SCAN", "starting_structure": "a calculated one from the Open Quantum Materials Database"}, "ground_state": {"method": "r²SCAN", "program": "dft", "energy_above_hull_meV_per_atom": 41, "magnetic_order": "ferromagnetic", "kind_of_order_is_decided_in_this_method": false}, "notes_on_the_results": {"notes": ["The free electrons' plasma energy is 2.78 eV (1.9 across c and 3.9 along c). The plasmon is given for light polarised along c, where the crystal conducts best. That polarisation's ε₁ first rises through zero at 0.64 eV, but with an ε₂ of 52 that is too damped to count as a plasmon. The lowest zero that is sharp, or has little loss, is the plasmon at 17.91 eV.", "For light polarised along c, the ε₂ of the transitions between bands is already over 1 at 0.3 eV, the lowest energy that is looked at, so no onset is given. A clear window, in which it stays under 1 just above the plasmon, is looked for only where the plasmon lies under 5 eV.", "At 633 nm, by axis, ε is 0.61 + 26i across c and −1.6 + 22i along c.", "The absorption of a small sphere of it in water has no strong, clear peak between 0.5 and 5 eV, but rises to 63 μm² per μm³ by 5 eV. The sphere's plasmon needs ε₁ near −3.5 and a small ε₂.", "From 0.94 eV to 1.99 eV, ε₁ is negative for one polarisation and positive for another, and that is the widest of several such stretches. But to count as hyperbolic it has to be larger in size than ε₂ in both, and no such range is 0.05 eV wide. Within that stretch it comes nearest at 1.67 eV, where ε is 3.5 + 26i across c and −2.9 + 21i along c.", "The remaining notes are on the crystal's structure and ground state.", "The magnetic order is undecided, since the lowest states are too close to rank with confidence. DFT often gives a metal weak moments that the real one lacks, so this one's may not be real."]}, "run_times": {"this_property": ["r²SCAN single point with independent-particle optics (9 atoms, 672 k-points, 153 bands, k·p interpolation between the k-points, spin-polarised): 77 s on 16 vCPUs (AMD EPYC)."]}}